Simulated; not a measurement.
{"formula": "Ge", "crystal": "Ge", "space_group": "Fd-3m", "property": "how much a point defect lowers the lattice thermal conductivity", "of": {"defect": "Ni on Ge's site", "site": "8a (0.125, 0.125, 0.125)", "charge": -1, "unpaired_electrons": 1, "masses_amu": {"Ni": 58.7, "Ge": 72.6}, "1e20_per_cm3_as_percent_of_the_atoms": 0.23}, "method": {"programs": "VASP 6.6.1, with our own scripts for the relaxations and force constants", "steps": ["The defect's spin and starting structure were taken from a separate search of ours in VASP, among several structures. By that search's energies in r²SCAN, set against HSE06's band edges, this is its stable charge for Fermi levels from 0.27 to 0.62 eV above the valence-band top, in a gap of 0.76 eV.", "The aim was to relax it in r²SCAN in supercells of 64 and 216 sites, and in HSE06 and PBEsol in 64, in a uniform background charge, and to take its force constants from moving the nearby atoms by ±0.02 Å, for its scattering of phonons. The runs have a cutoff of 420 eV and one k-point, away from Γ, but for r²SCAN's relaxation in the small supercell, which has 4 symmetric ones."], "sites_in_the_supercells": {"small": 64, "large": 216}}, "no_result": "Relaxed in r²SCAN, in the small supercell with 4 symmetric k-points, its highest filled level lies only 0.05 eV below the lowest empty one of that spin. Its vibrations would then mix those levels, which force constants don't describe.", "structure": {"host": {"cell_in_Å": {"r²SCAN": {"a": 5.68}, "HSE06": {"a": 5.675}, "PBEsol": {"a": 5.701}}, "sites_in_r²SCAN": [["Ge", "8a", 0.125, 0.125, 0.125]], "origin_choice": 2, "starting_structure": "a measured one from the Crystallography Open Database"}}, "notes": ["VASP prints its BRMIX warning once in a charged cell's first, rough run, since that starts from neutral atoms' density. That one is harmless."], "run_times": ["r²SCAN relaxation in VASP, 2 runs (64 atoms): 352 to 1,553 s each on 32 vCPUs (AMD EPYC)."]}